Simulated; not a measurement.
{"formula": "Tl2YNpO6", "space_group": "Fm-3m", "property": "effective masses", "method": {"name": "r²SCAN without spin–orbit coupling or phonons, as the bare bands' conductivity masses, averaged over each edge's carriers at 300 K", "program": "The DFT code and BoltzTraP2 26.3.1"}, "notes": ["The distance to the next band is the least at one k-point, among the states within 0.1 eV of the edge.", "In reality an actinide's 5f bands are much changed by spin–orbit coupling and by correlation, which are left out, so the figures for any edge that is made of them are only a rough guide.", "The remaining notes are on the crystal's structure and ground state.", "The ground state's two gaps alone don't show whether spin–orbit coupling has inverted the bands.", "Where empty 5f levels set the gap, that in r²SCAN can be far narrower than a hybrid functional's, and we haven't tested it against measurement.", "With spin–orbit coupling a gap in r²SCAN is usually too narrow, unless the bands are inverted, so it needn't be nearer the real one than the gap without."], "caution": "Some of these results are doubtful; see the notes after them.", "structure": {"cell": {"a": 8.594}, "sites": [["Tl", "8c", 0.25, 0.25, 0.25], ["Y", "4a", 0, 0, 0], ["Np", "4b", 0.5, 0.5, 0.5], ["O", "24e", 0.2646, 0, 0]], "relaxed_in": "r²SCAN", "starting_structure": "a calculated one from the Alexandria database"}, "values": {"electron_mass_mₑ": 18, "electron_density_of_states_mass_mₑ": 25, "effective_density_of_conduction_states_at_300_K_per_cm3": 3.2e+21, "conduction_bottom_at": "X", "distance_to_the_next_conduction_band_eV": 0.79, "hole_mass_mₑ": 0.6, "hole_density_of_states_mass_mₑ": 1.6, "effective_density_of_valence_states_at_300_K_per_cm3": 5.1e+19, "valence_top_at": "X", "distance_to_the_next_valence_band_eV": 0.64}, "ground_state": {"method": "r²SCAN", "program": "dft", "energy_above_hull_meV_per_atom": 86, "magnetic_order": "none"}, "notes_on_the_results": {"notes": ["The gap of these bands, 0.34 eV, is well under HSE06's with spin–orbit coupling, 1.42, so their edges may be other states than the real ones, or have other shapes."], "on_the_method": {"known_error": "We have no test on bands as narrow as its electrons', whose masses depend strongly on the functional, and whose real carriers often hop as small polarons."}}, "run_times": {"this_property": ["r²SCAN single point with band energies, 4 runs (10 atoms, 5×5×5 k-mesh): from 6 s (bands at 20 k-points) to 17 s (bands at 98 k-points) on 4 vCPUs (Intel Xeon), summing to 50 s.", "r²SCAN single point with band energies, 2 runs (10 atoms, 5×5×5 k-mesh, bands at 320 k-points): 10 to 12 s each on 16 vCPUs (Intel Xeon).", "BoltzTraP2, band interpolation and Boltzmann transport (10 atoms, 3 bands, 280 irreducible k-points): 9 s on 4 vCPUs (AMD EPYC).", "Together these used 9.8 vCPU-minutes."]}}